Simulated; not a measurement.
{"formula": "Nb2Se3", "space_group": "P2_1/m", "property": "plasma frequency and Fermi velocity", "method": {"name": "r²SCAN", "program": "The DFT code and BoltzTraP2 26.3.1", "known_error": "In our tests on 28 metals, its plasma frequencies missed the measured ones by 13% in the median and were mostly too high, most of all in the magnets Fe and FeSn, at 1.7 and 2.6 times the measured."}, "notes": ["BoltzTraP2 interpolated the bands from 720 irreducible k-points. The sums over the Fermi surface are at 300 K, without spin–orbit coupling. The plasma frequency is Drude's, unscreened. All electrons are taken to have one mean free path λ, which isn't calculated. Correlations that make electrons heavier are left out."], "structure": {"cell": {"a": 6.599, "b": 3.472, "c": 9.295, "beta": 104.2}, "sites": [["Nb", "2e", 0.1149, 0.25, 0.1342], ["Nb", "2e", 0.3216, 0.25, 0.5022], ["Se", "2e", 0.5251, 0.25, 0.2981], ["Se", "2e", 0.7303, 0.25, 0.0121], ["Se", "2e", 0.9667, 0.25, 0.6578]], "relaxed_in": "r²SCAN", "starting_structure": "a measured one from the Crystallography Open Database"}, "values": {"plasma_frequency_eV": 1.67, "rms_fermi_velocity_1e5_m_per_s": 2.44, "resistivity_times_mean_free_path_1e-16_ohm_m2": 48.8, "lowest_plasma_frequency_eV": 1.19, "highest_plasma_frequency_eV": 2.23, "resistivity_times_mean_free_path_along_best_axis_1e-16_ohm_m2": 31.2, "resistivity_times_mean_free_path_along_worst_axis_1e-16_ohm_m2": 74.4}, "ground_state": {"method": "r²SCAN", "program": "dft", "energy_above_hull_meV_per_atom": 38, "magnetic_order": "none"}, "notes_on_the_results": {"notes": ["The plasma frequency is 2.23 eV along b, 1.43 at 30° from the normal to the ab plane and 1.19 at 30° from a, with a root mean square of 1.67.", "The resistivity times λ is 31.2 × 10⁻¹⁶ Ω m² along b, 62.5 at 21° from the normal to the bc plane and 74.4 at 21° from c, with a harmonic mean of 48.8."]}, "run_times": {"this_property": ["r²SCAN single point with band energies, 5 runs (10 atoms, 210 k-points): from 8 s (bands at 110 k-points) to 96 s (bands at 720 k-points) on 16 vCPUs, summing to 2.7 min.", "BoltzTraP2, band interpolation and Boltzmann transport, 3 runs (10 atoms): from 3 s (6 bands, 110 irreducible k-points) to 4 s (5 bands, 720 irreducible k-points) on 4 vCPUs (AMD EPYC), summing to 10 s.", "Together these used 44 vCPU-minutes."]}}